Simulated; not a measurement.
{"formula": "RhCu3Al4", "space_group": "P4/mmm", "property": "plasma frequency and Fermi velocity", "method": {"name": "r²SCAN", "program": "The DFT code and BoltzTraP2 26.3.1", "known_error": "In our tests on 28 metals, its plasma frequencies missed the measured ones by 13% in the median and were mostly too high, most of all in the magnets Fe and FeSn, at 1.7 and 2.6 times the measured."}, "notes": ["BoltzTraP2 interpolated the bands from 3168 irreducible k-points. The sums over the Fermi surface are at 300 K, without spin–orbit coupling. The plasma frequency is Drude's, unscreened. All electrons are taken to have one mean free path λ, which isn't calculated. Correlations that make electrons heavier are left out."], "structure": {"cell": {"a": 2.968, "c": 11.821}, "sites": [["Rh", "1a", 0, 0, 0], ["Cu", "1b", 0, 0, 0.5], ["Cu", "2g", 0, 0, 0.252], ["Al", "2h", 0.5, 0.5, 0.1244], ["Al", "2h", 0.5, 0.5, 0.3741]], "relaxed_in": "r²SCAN", "starting_structure": "a calculated one from the Alexandria database"}, "values": {"plasma_frequency_eV": 5.66, "rms_fermi_velocity_1e5_m_per_s": 7.04, "resistivity_times_mean_free_path_1e-16_ohm_m2": 12.7, "lowest_plasma_frequency_eV": 4.95, "highest_plasma_frequency_eV": 5.98, "resistivity_times_mean_free_path_along_best_axis_1e-16_ohm_m2": 12.3, "resistivity_times_mean_free_path_along_worst_axis_1e-16_ohm_m2": 13.7}, "ground_state": {"method": "r²SCAN", "program": "dft", "energy_above_hull_meV_per_atom": 53, "magnetic_order": "none"}, "notes_on_the_results": {"notes": ["The plasma frequency is 5.98 eV in the ab plane and 4.95 along c, with a root mean square of 5.66. On their own k-mesh, these sums have 0.32 states per eV and atom at the Fermi level.", "The resistivity times λ is 12.3 × 10⁻¹⁶ Ω m² in the ab plane and 13.7 along c, with a harmonic mean of 12.7."]}, "run_times": {"this_property": ["r²SCAN single point with band energies, 2 runs (8 atoms, 484 k-points): 15 s (bands at 84 k-points) and 18 s (bands at 198 k-points) on 4 vCPUs (AMD EPYC).", "r²SCAN single point with band energies, 9 runs (8 atoms, 484 k-points): from 7 s (bands at 320 k-points) to 14 s (bands at 1,056 k-points) on 16 vCPUs (AMD EPYC), summing to 93 s.", "BoltzTraP2, band interpolation and Boltzmann transport, 4 runs (8 atoms): from 8 s (4 bands, 84 irreducible k-points) to 26 s (7 bands, 1,224 irreducible k-points) on 4 vCPUs (AMD EPYC), summing to 68 s.", "BoltzTraP2, band interpolation and Boltzmann transport (8 atoms, 7 bands, 3,168 irreducible k-points): 60 s on 32 vCPUs (AMD EPYC).", "Together these used 64 vCPU-minutes."]}}